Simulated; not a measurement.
{"formula": "Nd2HgO4", "space_group": "C2/m", "property": "band gap under pressure", "method": {"name": "r²SCAN, from cells of slightly less and more volume with the shape and atoms relaxed, at 0 K", "program": "our DFT code", "known_error": "In our tests of r²SCAN on nine mostly stiff crystals without moments, the gap's dE/d ln V was on average 1.0 eV from the measured one and its dE/dP 7 meV per GPa, though a soft crystal's error per GPa can be many times that; none of those tests used our PAW files with 4f in the core."}, "notes": ["With 4f held in the core, the band edges are those of the other electrons, and the real crystal may have a 4f level between them.", "The slopes leave out spin–orbit coupling, which can change them.", "The remaining notes are on the crystal's structure and ground state.", "Nd is calculated as trivalent, with its 4f electrons held in the core, so their moment and levels are left out. Its PAW file is pslibrary's, regenerated with an added f projector that was set by agreement with VASP.", "The gap in r²SCAN is usually too narrow, but the 4f levels that are left out, above all Pr's and Tb's, can really lie inside a wide gap, and make the real one narrower still.", "The ground state's values with spin–orbit coupling are our DFT code's without it, plus the changes that VASP finds in r²SCAN, since our DFT code can't add it with our PAW files that hold 4f electrons in the core."], "caution": "Some of these results are doubtful; see the notes after them.", "values": {"gap_slope_with_pressure_meV_per_GPa": 4.9, "gap_slope_with_log_volume_eV": -0.5, "least_direct_gap_slope_with_log_volume_eV": -0.74, "hydrostatic_bulk_modulus_GPa": 103}, "structure": {"cell": {"a": 13.905, "b": 3.819, "c": 10.279, "beta": 121.03}, "sites": [["Nd", "4i", 0.1198, 0, 0.4588], ["Nd", "4i", 0.3406, 0, 0.2007], ["Hg", "4i", 0.3852, 0, 0.8388], ["O", "4i", 0.0805, 0, 0.6541], ["O", "4i", 0.2706, 0, 0.3883], ["O", "4i", 0.2974, 0, 0.9417], ["O", "4i", 0.4632, 0, 0.7231]], "relaxed_in": "r²SCAN", "starting_structure": "a calculated one from the Materials Project"}, "ground_state": {"method": "r²SCAN", "program": "our DFT code", "energy_above_hull_meV_per_atom": 0, "band_gap_eV": 2.79, "band_gap_with_spin_orbit_eV": 2.78, "magnetic_order_without_4f_moments": "none"}, "notes_on_the_results": {"notes": ["With 2% less and more volume (steps of 0.02 in ln V), and the shape and atoms relaxed, the pressure changes by +2.14 and −1.97 GPa, which is a bulk modulus of 103 GPa. Each 1% of volume changes a by 0.26%, b by 0.41% and c by 0.12%, and the angles too.", "The r²SCAN gap changes by +11 meV when squeezed and by −9 meV when stretched, so dE/d ln V is −0.50 eV and dE/dP is 4.9 meV per GPa.", "The least direct gap changes by +17 meV when squeezed and by −12 meV when stretched, so its dE/d ln V is −0.74 eV and its dE/dP is 7.2 meV per GPa.", "A slope of under 1 eV in the volume is within the method's error, so even its sign is unsure."]}, "run_times": {"this_property": ["Our DFT code, r²SCAN relaxation in a fixed cell, 7 runs (14 atoms, 180 k-points): from 17 s (3 steps) to 27 s (5 steps) on 16 vCPUs (AMD EPYC), summing to 2.6 min.", "Our DFT code, r²SCAN single point with band energies, 3 runs (14 atoms, 48 k-points, bands at 63 k-points): 7 to 11 s each on 16 vCPUs (AMD EPYC), summing to 27 s.", "Together these used 49 vCPU-minutes."]}}